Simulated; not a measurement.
{"formula": "Zn2SnO4", "space_group": "Cmmm", "property": "refractive index and optical absorption", "method": {"name": "r²SCAN by independent particles, moved to HSE06's gap, without excitons, local fields, phonons or spin–orbit coupling", "program": "dft", "known_error": "In our tests on 54 crystals with direct gaps over 1.2 eV, it missed the refractive index measured below the gap by 3% on average, while Abbe numbers were about a quarter too high, and absorption near the edge was often only half the measured."}, "notes": ["The onsets share the error of HSE06's gap. In our tests on 31 oxides and halides of Zn, Cd, Ga, In, Ge, Sn or Sb, HSE06's gap was nearly always narrower than the measured one, by 0.55 eV on average.", "The remaining notes are on the crystal's structure and ground state.", "The gap of an oxide of Zn, Cd, In or tetravalent Sn in r²SCAN is often half the real one."], "caution": "The crystal's structure or ground state is in some doubt; see the notes after the results.", "structure": {"cell": {"a": 5.701, "b": 8.912, "c": 3.222}, "sites": [["Zn", "4i", 0, 0.163, 0], ["Sn", "2c", 0.5, 0, 0.5], ["O", "4g", 0.2533, 0, 0], ["O", "4j", 0, 0.2759, 0.5]], "relaxed_in": "r²SCAN", "starting_structure": "a guess, made by putting other elements into another crystal's structure, and relaxing or resizing it with learned potentials"}, "values": {"refractive_index_at_long_wavelengths": 1.97, "electronic_permittivity": 3.88, "refractive_index_at_589_nm": 2.04, "refractive_index_at_589_nm_by_polarisation": {"along a": 2.03, "along b": 2.05, "along c": 2.04}, "birefringence_at_long_wavelengths": 0.057, "birefringence_at_589_nm": 0.027, "abbe_number": null, "onset_of_direct_absorption_at_1_per_μm_eV": 2.64, "onset_above_band_gap_eV": 0.15, "onset_of_direct_absorption_at_10_per_μm_eV": 3.91, "direct_absorption_at_589_nm_per_μm": 0, "efficiency_of_an_ideal_solar_cell_0.5_μm_thick_by_direct_absorption_percent": 8.8}, "measured": ["Measured on Zn2SnO4 (Fd-3m): electronic permittivity 4.06 (film, optical reflectance).", "Measured on Zn2SnO4 (Fd-3m): electronic permittivity 4.13 (film, optical reflectance).", "Measured on Zn2SnO4 (Fd-3m): refractive index 2."], "ground_state": {"method": "r²SCAN", "program": "dft", "energy_above_hull_meV_per_atom": 51, "magnetic_order": "none"}, "notes_on_the_results": {"notes": ["Every transition is moved up by 1.14 eV, which makes the least direct gap 2.59 eV, as in HSE06. The band gap in HSE06 is 2.49 eV, and without phonons nothing is absorbed between the two.", "The transition across r²SCAN's least direct gap, at Γ, is allowed: its Kane energy 2|p|²/m is 1.69 eV, as a mean over polarisations (5.1 along a, 0.00 along b and 0.00 along c).", "Some polarisation reaches 1 per μm at 2.60 eV, and at 3.27 eV all of them do, a spread of 0.67 eV. By axis, it is first reached at 2.60 eV along a, 3.27 eV along b and 2.96 eV along c.", "Up to 10 eV, the mean ε₂, smoothed, has a peak of 3.3 at 9.0 eV.", "The mean index rises by 0.0930 from 656 to 486 nm, for an Abbe number of 11.2, which doesn't count, since the crystal absorbs at or near those wavelengths.", "Sunlight (AM1.5G) offers 6.4 mA/cm² above the band gap of 2.49 eV, of which a film 500 nm thick on a mirror, with no reflection at its front, absorbs 4.4 by direct transitions. With only the radiative loss of a perfect absorber with that gap, a film's efficiency would be 8.8%.", "The remaining notes are on the crystal's structure and ground state.", "Another structure of this formula, one from the Materials Project in space group Imma, lies 32 meV per atom below the crystal."]}, "run_times": {"this_property": ["HSE06 single point with band energies (7 atoms, 225 k-points, bands at 6 k-points): 8 s on 16 vCPUs (AMD EPYC).", "r²SCAN single point with independent-particle optics, 2 runs (7 atoms, 224 k-points): 7 s (1 k-point for the optics, 10 empty bands) and 82 s (20 empty bands) on 4 vCPUs (AMD EPYC).", "Together these used 8.1 vCPU-minutes."]}}